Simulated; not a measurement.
{"material": "amorphous SiO₂/largely crystalline HfO₂ with an oxide layer of 50% Al and 50% Ti, at 3.6×10¹⁴ cations/cm²", "family": "thinner and thicker dipole layers between amorphous silica and largely crystalline hafnia", "design": {"dopant": "Al", "codopant": "Ti", "share": 50, "cations": 4}, "added_cations_1e14_per_cm2": {"Al": 1.81, "Ti": 1.81}, "method": "Learned potentials made this structure. NEP89 quenched the two films, and PET-MAD relaxed them, and then, with every mass set to 25 u, melted the middle of the stack at 5000 K, held it at 3200 K for 4.5 ps, cooled it to 1400 K in 9 ps and then to 100 K, and relaxed it. r²SCAN at 500 eV (PAW, Γ point, dipole correction) then relaxed it for up to 12 steps, towards 0.12 eV/Å. Atoms tagged 0 stayed where the potentials put them, and those tagged 2 moved as one body. The undoped stacks' and crystalline oxides' values were calculated beforehand in the DFT code, with the same PAW files. A threshold shift is the vacuum step of a blank, which is the same stack with a layer of HfO₂, less this stack's. The blank's layer has as many cations as this one. What HSE06 adds to the blank is taken from a blank with eight. No cell was tested for whether bonds still join the silica to the hafnia.", "check_against_measurements": "At this dose the method failed its check. With La, Al and Y, mean shifts from the blank were 0.165 V off, where predicting no shift gives 0.166, though the three came out in the measured order. From the stack with no layer, which wasn't the check's zero, they were 0.05 V off. The measured values were interpolated or scaled from other doses, and the other elements and quantities are unchecked at this one. Measured with Al alone, in other stacks: +40 mV for each 10¹⁴/cm² (Suarez-Segovia et al., IEEE Electron Device Letters), and +0.12 V for 0.56 nm of its oxide (Zheng et al., IEEE Transactions on Electron Devices, 2022). Measured with Ti alone, in other stacks: about +0.25 V for 1 nm of its oxide (Maeng et al., Applied Physics Letters 96, 082905, 2010).", "limits": "There is no silicon channel, gate metal or fixed charge, and the layer was put at the interface by hand. The potentials have no explicit long-range electrostatics. PET-MAD's energies favour large dipoles more than r²SCAN's do, so it probably exaggerates differences between layers. The slab's free faces can set its gap. The melt's height is fixed by an assumed volume for each oxide, which the added thickness mostly repeats.", "note": "This is one small glass. Its step scatters from glass to glass by 0.6 to 1.2 V, depending on the layer, so only the mean of many is a prediction. A state's shares are as the DFT code divides it among the atoms, and another division would give other shares.", "zero_of_the_shifts": "The blank only adds HfO₂ to HfO₂, which should shift nothing, yet its vacuum step lies 0.21 ± 0.05 V from that of the stack with no layer, for an unknown cause. So the zero of these shifts is unsure by about that much, and those from the blank were mostly more negative than the measured ones.", "threshold_shift_of_all_cells_V": {"mean": 0.027, "standard_error": 0.071, "cells": 127, "mean_from_the_stack_with_no_layer": 0.244}, "left_out_of_the_mean_because": "the gap was under 0.2 eV", "r2SCAN": {"vacuum_step_hafnia_less_silica_eV": -4.11, "slab_gap_eV": 0.034, "highest_filled_state_shares": {"O": 0.95, "Si": 0.05, "Hf": 0.0, "Al": 0.0, "Ti": 0.0}, "lowest_empty_state_shares": {"O": 0.18, "Si": 0.0, "Hf": 0.04, "Al": 0.0, "Ti": 0.78}, "threshold_shift_V": 2.922, "largest_force_left_eV_per_angstrom": 0.054, "dopants": {"Al": {"effective_coordination_number": 3.53, "oxygen_bond_angstrom": 1.767, "share_of_its_oxygens_on_Si": 0.83, "share_of_its_oxygens_on_Hf": 0.17}, "Ti": {"effective_coordination_number": 4.32, "oxygen_bond_angstrom": 1.849, "share_of_its_oxygens_on_Si": 0.56, "share_of_its_oxygens_on_Hf": 0.56}}, "Si_O_Si_bridges": 40, "oxygens_on_one_Si": 16, "O_O_bonds": 0}, "structure_from_the_learned_potentials": {"cell_angstrom": [10.5, 10.5, 28.0], "elements": "O O O O O O Si O O O O O Si Si O O Si O O Si O O Si Si O O O Si O Si Si O O O O O Si O O O Si O O Si Si Si O Si Si Si Si Si O O Si Si O O O O O Si O O Si O O O O O O O Hf O Hf Hf O Hf Hf Hf O Hf O O O O O O O Hf Hf O Hf Hf O O O O Hf O O O Hf O O O O Hf O O O O O Hf O O O Hf Hf Hf O Hf O O O Hf Hf O O O O O O O O O O Hf Hf O O O Hf O Al Ti Ti O O O O O Al O O", "tags": "11011101000011110100001111110101011001101010001011111001111110011000000121112121222212212121211121221121211211122111211112222122112212222121112211111111111", "positions_angstrom": [[6.613, 0.344, 10.651], [3.535, 8.368, 14.086], [5.738, 10.232, 6.371], [1.53, 1.036, 15.612], [2.312, 6.801, 11.378], [5.717, 4.093, 13.071], [6.43, 6.566, 7.599], [3.833, 2.612, 14.415], [1.25, 0.537, 7.484], [0.655, 1.933, 5.364], [3.642, 8.702, 6.809], [6.142, 5.999, 9.121], [6.773, 2.902, 12.923], [6.43, 6.484, 10.614], [10.032, 1.381, 9.208], [4.927, 2.212, 9.967], [0.728, 7.141, 8.0], [3.875, 2.988, 7.616], [9.621, 7.134, 5.453], [8.644, 1.46, 8.338], [10.139, 5.967, 7.757], [3.02, 0.403, 5.691], [0.629, 2.334, 15.73], [9.531, 8.659, 12.938], [8.84, 7.185, 13.007], [7.03, 7.971, 10.683], [10.179, 6.179, 10.982], [0.815, 7.322, 10.965], [0.461, 9.756, 5.258], [3.329, 7.169, 15.163], [0.999, 1.764, 8.52], [1.299, 3.551, 16.569], [2.16, 6.698, 7.348], [1.036, 7.714, 9.457], [7.158, 2.749, 11.416], [4.944, 6.432, 6.885], [1.363, 0.512, 5.867], [7.495, 2.365, 9.034], [7.538, 5.56, 11.358], [7.773, 0.113, 8.112], [3.801, 1.932, 8.784], [8.379, 9.39, 5.942], [9.488, 4.602, 12.774], [7.14, 9.61, 6.999], [4.124, 10.233, 6.748], [3.674, 7.267, 7.52], [3.664, 0.284, 13.074], [10.28, 2.947, 6.348], [3.734, 7.308, 10.721], [8.968, 5.897, 12.001], [4.18, 9.252, 12.901], [6.493, 1.878, 10.197], [10.495, 2.88, 14.372], [0.056, 8.493, 7.404], [9.87, 8.713, 5.952], [4.506, 1.226, 14.056], [0.187, 8.587, 11.793], [3.903, 8.799, 11.392], [6.982, 1.891, 17.051], [10.356, 8.958, 14.291], [1.623, 1.658, 18.973], [9.252, 5.818, 6.401], [8.962, 2.128, 6.886], [4.956, 6.421, 11.332], [9.252, 3.889, 14.174], [9.746, 4.379, 5.757], [3.961, 7.389, 9.115], [6.796, 8.162, 7.662], [7.65, 5.815, 6.806], [4.055, 0.388, 8.242], [0.745, 3.134, 7.664], [2.278, 1.896, 9.5], [5.202, 6.708, 21.212], [10.033, 4.82, 18.004], [5.271, 0.766, 17.22], [8.659, 5.918, 17.014], [5.202, 2.824, 22.685], [7.092, 8.26, 18.658], [3.452, 4.12, 22.315], [2.108, 0.323, 17.432], [1.702, 2.825, 22.687], [6.954, 9.371, 22.312], [10.452, 0.342, 20.926], [6.952, 2.871, 20.73], [8.033, 10.397, 15.39], [5.205, 8.076, 22.683], [5.202, 0.017, 22.737], [5.682, 4.536, 15.815], [3.45, 2.87, 20.73], [1.431, 5.471, 17.352], [3.452, 9.371, 22.312], [6.632, 9.877, 17.647], [6.95, 4.12, 22.315], [0.061, 2.99, 18.626], [3.975, 9.988, 18.089], [3.406, 4.97, 17.334], [3.452, 0.343, 20.923], [6.072, 1.444, 13.394], [8.7, 6.707, 21.213], [10.456, 8.121, 20.726], [1.677, 9.424, 18.962], [8.713, 1.973, 19.065], [10.453, 9.368, 22.314], [8.742, 9.584, 18.81], [3.454, 5.593, 20.926], [4.167, 7.295, 16.587], [5.262, 1.75, 19.094], [1.702, 6.707, 21.21], [1.699, 4.228, 19.052], [9.067, 4.986, 15.335], [7.338, 4.739, 17.871], [8.703, 8.076, 22.684], [8.702, 0.017, 22.742], [6.88, 3.024, 18.707], [1.765, 6.777, 15.557], [7.94, 2.957, 14.023], [10.453, 2.868, 20.733], [8.528, 0.43, 17.189], [10.414, 8.469, 18.696], [3.423, 3.276, 18.626], [10.476, 9.813, 17.023], [5.204, 1.457, 21.212], [3.454, 8.12, 20.728], [1.702, 5.266, 22.738], [5.202, 5.267, 22.739], [5.392, 5.682, 17.42], [1.702, 1.457, 21.214], [8.704, 2.826, 22.688], [6.992, 7.111, 16.982], [5.18, 4.274, 18.907], [8.699, 5.266, 22.741], [6.951, 5.593, 20.925], [1.695, 6.908, 18.855], [6.956, 8.121, 20.727], [1.702, 8.075, 22.682], [6.955, 0.345, 20.925], [1.703, 0.016, 22.74], [3.329, 8.177, 18.478], [10.451, 4.121, 22.317], [5.148, 0.282, 15.234], [5.191, 7.215, 19.007], [8.732, 7.021, 19.036], [8.704, 1.458, 21.216], [10.45, 5.593, 20.927], [6.932, 9.437, 11.5], [0.7, 8.496, 15.792], [4.606, 4.312, 14.451], [10.312, 7.253, 16.957], [3.536, 1.87, 17.166], [2.323, 9.008, 16.444], [5.853, 9.309, 13.036], [9.938, 1.969, 16.852], [6.936, 10.366, 14.085], [8.273, 9.731, 12.735], [3.756, 5.865, 14.306]]}, "structure_after_r2SCAN": {"cell_angstrom": [10.5, 10.5, 28.0], "elements": "O O O O O O Si O O O O O Si Si O O Si O O Si O O Si Si O O O Si O Si Si O O O O O Si O O O Si O O Si Si Si O Si Si Si Si Si O O Si Si O O O O O Si O O Si O O O O O O O Hf O Hf Hf O Hf Hf Hf O Hf O O O O O O O Hf Hf O Hf Hf O O O O Hf O O O Hf O O O O Hf O O O O O Hf O O O Hf Hf Hf O Hf O O O Hf Hf O O O O O O O O O O Hf Hf O O O Hf O Al Ti Ti O O O O O Al O O", "tags": "11011101000011110100001111110101011001101010001011111001111110011000000121112121222212212121211121221121211211122111211112222122112212222121112211111111111", "positions_angstrom": [[6.695, 0.207, 10.81], [3.555, 8.19, 14.32], [5.738, 10.232, 6.371], [1.41, 0.937, 15.97], [2.344, 6.684, 11.336], [5.87, 3.976, 13.479], [6.43, 6.566, 7.599], [3.77, 2.465, 14.522], [1.25, 0.537, 7.484], [0.655, 1.933, 5.364], [3.642, 8.702, 6.809], [6.142, 5.999, 9.121], [6.782, 2.685, 13.199], [6.462, 6.346, 10.638], [10.035, 1.38, 9.197], [4.942, 2.015, 10.1], [0.728, 7.141, 8.0], [3.989, 3.082, 7.815], [9.621, 7.134, 5.453], [8.644, 1.46, 8.338], [10.139, 5.967, 7.757], [3.02, 0.403, 5.691], [0.525, 2.248, 16.086], [9.576, 8.457, 13.076], [8.806, 7.029, 13.093], [7.061, 7.825, 10.822], [10.241, 5.966, 11.156], [0.821, 7.157, 11.016], [0.461, 9.756, 5.258], [3.278, 7.007, 15.416], [0.999, 1.764, 8.52], [1.187, 3.406, 17.026], [2.16, 6.698, 7.348], [0.9, 7.624, 9.516], [7.055, 2.558, 11.67], [4.944, 6.432, 6.885], [1.363, 0.512, 5.867], [7.545, 2.284, 9.226], [7.575, 5.395, 11.356], [7.773, 0.113, 8.112], [3.835, 1.923, 8.842], [8.379, 9.39, 5.942], [9.377, 4.485, 13.021], [7.14, 9.61, 6.999], [4.124, 10.233, 6.748], [3.674, 7.267, 7.52], [3.699, 0.074, 13.264], [10.28, 2.947, 6.348], [3.779, 7.192, 10.724], [8.96, 5.726, 12.101], [4.225, 9.044, 13.099], [6.505, 1.739, 10.339], [10.522, 2.901, 14.722], [0.056, 8.493, 7.404], [9.87, 8.713, 5.952], [4.435, 1.034, 14.315], [0.239, 8.388, 11.952], [3.988, 8.599, 11.581], [6.852, 1.762, 17.381], [10.297, 8.735, 14.497], [1.461, 1.558, 19.33], [9.252, 5.818, 6.401], [8.962, 2.128, 6.886], [4.972, 6.248, 11.319], [9.194, 3.774, 14.425], [9.746, 4.379, 5.757], [3.961, 7.389, 9.115], [6.796, 8.162, 7.662], [7.65, 5.815, 6.806], [4.055, 0.388, 8.242], [0.745, 3.134, 7.664], [2.277, 1.873, 9.503], [5.053, 6.636, 21.554], [9.867, 4.709, 18.32], [5.131, 0.648, 17.543], [8.518, 5.785, 17.294], [5.052, 2.752, 23.027], [6.947, 8.144, 18.976], [3.302, 4.048, 22.657], [1.98, 0.222, 17.785], [1.553, 2.752, 23.03], [6.804, 9.299, 22.655], [10.303, 0.269, 21.269], [6.802, 2.798, 21.073], [7.912, 10.223, 15.65], [5.055, 8.004, 23.025], [5.052, -0.056, 23.079], [5.439, 4.281, 16.223], [3.3, 2.797, 21.072], [1.272, 5.394, 17.713], [3.303, 9.298, 22.655], [6.506, 9.748, 17.935], [6.8, 4.048, 22.657], [-0.092, 2.888, 18.952], [3.848, 9.885, 18.471], [3.238, 4.937, 17.769], [3.303, 0.27, 21.265], [6.067, 1.239, 13.757], [8.55, 6.634, 21.555], [10.306, 8.048, 21.069], [1.527, 9.332, 19.32], [8.573, 1.889, 19.419], [10.303, 9.296, 22.656], [8.598, 9.478, 19.114], [3.304, 5.52, 21.268], [4.093, 7.169, 16.851], [5.143, 1.634, 19.445], [1.552, 6.634, 21.553], [1.517, 4.148, 19.431], [8.876, 4.834, 15.61], [7.196, 4.628, 18.192], [8.553, 8.003, 23.026], [8.552, -0.055, 23.084], [6.74, 2.904, 19.031], [1.708, 6.661, 15.854], [8.022, 2.669, 14.231], [10.303, 2.796, 21.075], [8.389, 0.282, 17.449], [10.281, 8.369, 18.997], [3.252, 3.206, 18.974], [10.334, 9.693, 17.325], [5.054, 1.385, 21.554], [3.304, 8.047, 21.07], [1.552, 5.194, 23.08], [5.052, 5.194, 23.082], [5.252, 5.552, 17.737], [1.552, 1.384, 21.557], [8.554, 2.753, 23.03], [6.864, 6.987, 17.309], [5.042, 4.158, 19.245], [8.549, 5.194, 23.083], [6.801, 5.52, 21.267], [1.532, 6.826, 19.205], [6.806, 8.049, 21.069], [1.552, 8.002, 23.024], [6.805, 0.272, 21.267], [1.553, -0.057, 23.082], [3.185, 8.075, 18.755], [10.302, 4.048, 22.659], [4.787, 0.202, 15.639], [5.043, 7.114, 19.339], [8.591, 6.925, 19.373], [8.554, 1.385, 21.558], [10.3, 5.52, 21.269], [6.943, 9.28, 11.625], [0.601, 8.358, 16.069], [4.566, 4.124, 14.696], [10.198, 7.105, 17.258], [3.398, 1.786, 17.551], [2.199, 8.862, 16.871], [5.906, 9.148, 13.244], [9.78, 1.866, 17.147], [7.113, 10.189, 14.15], [8.334, 9.576, 12.88], [3.688, 5.677, 14.596]]}, "run_times": ["melt and quench of 2 cells with the learned potential PET-MAD, 64 runs (155 atoms): 1,878 to 4,129 s each on 4 vCPUs (AMD EPYC, Intel Xeon).", "r²SCAN relaxation, 128 runs (155 atoms): 105 to 705 s each on 16 vCPUs (AMD EPYC, Intel Xeon).", "HSE06 single point, 4 runs (155 atoms): 358 to 824 s each on 16 vCPUs (AMD EPYC, Intel Xeon)."]}